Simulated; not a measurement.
{"formula": "Ca2PtGe3", "space_group": "P6/mmm", "property": "Seebeck coefficient against doping and temperature", "of": {"carriers": "holes"}, "method": {"name": "Boltzmann equation at a constant relaxation time, on HSE06's bands with spin–orbit coupling, as our own script fitted them to its levels and r²SCAN's", "program": "The DFT code and BoltzTraP2 26.3.1", "known_error": "In our tests on five undoped semimetals at 300 K, it had the wrong sign in two, and missed the measured coefficients by 8 to 79 μV/K, while it gave another, Fe₂VAl, a false gap of about 1 eV. In later tests with the DFT code on ScAs and WSi₂, whose bands overlap by over 1 eV, it had the right signs, and missed their small coefficients by up to 7 μV/K. Our only test on a doped crystal whose bands overlap by over 0.1 eV in r²SCAN was Cu₃SbSe₄, which is really a semiconductor, and there it missed measured coefficients by up to 370 μV/K."}, "notes": ["Each mass is that of one parabolic band with as many holes and the same conductivity or Seebeck coefficient. Those are of the holes alone, and count the undoped crystal's own among them.", "The values without an axis are for grains of all orientations side by side.", "While one sign of carrier conducts, the coefficient depends on how the relaxation time changes with energy, and not on its length. The second set of values has scattering in proportion to the density of states, which in doped crystals missed measurements by more, nearly always falling short, and sometimes had the wrong sign. Among undoped semimetals it had the measured sign in CoSi, NbP, NbAs, TaAs and ScAs, but on r²SCAN's bands not in Fe₂VAl.", "Doping only moves the Fermi level in the static crystal's bands, which is crude at 10²¹ per cm³. Phonon drag and polarons are left out, and whether the crystal can be so doped or so heated isn't calculated."], "caution": "Some of these results are doubtful; see the notes after them.", "structure": {"cell": {"a": 8.456, "c": 4.23}, "sites": [["Ca", "1a", 0, 0, 0], ["Ca", "3f", 0.5, 0, 0], ["Pt", "2d", "1/3", "2/3", 0.5], ["Ge", "6m", 0.1672, 0.3344, 0.5]], "relaxed_in": "r²SCAN", "starting_structure": "a calculated one from the Open Quantum Materials Database"}, "values": {"seebeck_coefficient_microvolt_per_K": null}, "ground_state": {"method": "r²SCAN", "program": "dft", "energy_above_hull_meV_per_atom": 0, "magnetic_order": "none"}, "notes_on_the_results": {"notes": ["The interpolation puts a band edge 67 meV beyond every calculated level, which is more than our check allows. So the figures are only a guide, and aren't counted as this crystal's values.", "The bands are r²SCAN's, corrected by a fit to HSE06's own levels at 60 k-points. Near the edges the fit misses a point that is left out of it by about 15 meV, on average.", "The bands have an overlap of 2.23 eV, against an overlap of 1.78 eV in r²SCAN with spin–orbit coupling. A narrow gap or an overlap can change much with the method, and these results with it. HSE06 was made self-consistent on a thin k-mesh, which can widen a narrow gap by about 0.05 eV.", "Within 0.3 eV of their top, the valence bands have maxima at K (2 valleys) and at a point near k = (0.08, 0.08, 0.01) (one valley, 0.20 eV lower). Here k is in the reciprocal axes of the conventional cell. Valleys with a barrier of under 15 meV between them count as one.", "BoltzTraP2 interpolated the bands from 643 k-points that symmetry leaves distinct, and misses further points in and around the overlap by about 7 meV.", "If the real crystal has a gap, even HSE06 may leave it too narrow or closed, since the structure was relaxed without one, which can move the bonds that set it.", "The undoped crystal's own electrons and holes change the coefficient by 10 μV/K or more up to 10²¹ per cm³ at 300 K, up to 10²¹ at 600 K and up to 10²¹ at 900 K, and the second set's often at heavier doping and lower temperature too. Those values hang on the overlap, and on giving electrons and holes the same relaxation time.", "The undoped values hang on the overlap, and the coefficient above all on the assumption that electrons and holes have the same relaxation time. At 900 K the two sets disagree even in its sign, so the bands alone don't settle it.", "The highest power factor is sought among the dopings of 10¹⁷ to 10²¹ per cm³ that give the coefficient the carriers' own sign, and leave the Fermi level within 0.5 eV of the overlap. At 300 and 600 K it is still rising at one of those limits. At 300, 600 and 900 K its coefficient is under 100 μV/K in size, so the carriers' own conduction of heat would leave a poor thermoelectric."]}, "run_times": {"this_property": ["r²SCAN+SOC single point with band energies, 12 runs (12 atoms, 250 k-points): from 20 s (bands at 6 k-points) to 58 s (bands at 84 k-points) on 16 vCPUs (AMD EPYC), summing to 9.1 min.", "Gaussian-process model of a hybrid's correction to the bands, 5 runs: 1 s each on 4 vCPUs (Intel Xeon), summing to 5 s.", "HSE06+SOC single point with band energies, 5 runs (12 atoms, 16 k-points, light settings): from 8.1 min (bands at 9 k-points) to 12 min (bands at 12 k-points) on 16 vCPUs (AMD EPYC), summing to 50 min.", "BoltzTraP2, band interpolation and Boltzmann transport (12 atoms, 14 bands, 643 irreducible k-points): 17 s on 4 vCPUs (Intel Xeon).", "BoltzTraP2, band interpolation and search for valleys (12 atoms, 14 bands, 643 irreducible k-points): 11 s on 4 vCPUs (Intel Xeon).", "Together these used 16 vCPU-hours."]}}